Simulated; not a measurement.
{"formula": "NbVAl2", "space_group": "I4/mmm", "property": "relaxed structure and formation energy", "method": {"name": "r²SCAN", "program": "dft", "known_error": "On magnetic metals in our tests, it missed measured formation enthalpies by 0.08 eV per atom and volumes by 2% on average. Its competing phases and elements may have used any of our builds. Put on one zero, their energies agreed within 0.13 meV per atom in nine of ten, but about one magnetic run in fifty ended in another state."}, "notes": ["A learned potential took the relaxation's first steps, and DFT finished it. No distortion of lower symmetry was looked for, except any that an order of spins or orbitals brings, so the crystal may be unstable against one.", "The hull is built from a list of measured and predicted phases of these elements, in the same method. Most of those were relaxed by a learned potential and then loosely by DFT, which in a few left the potential's cell as it was.", "In our tests the cohesive energies of 22 transition metals missed by 0.4 eV per atom on average, and a compound carries its elements' errors in proportion.", "The states at the Fermi level are averaged over about 0.1 eV.", "The formation energy is relative to bcc Nb, bcc V and fcc Al.", "Our list of phases has no other structure of this formula, so none was compared."], "caution": "Some of these results are doubtful; see the notes after them.", "values": {"formation_energy_eV_per_atom": -0.309, "energy_above_hull_meV_per_atom": 99, "cohesive_energy_eV_per_atom": 4.88, "band_gap_eV": 0.0, "states_at_fermi_level_per_eV_per_atom": 0.45, "unenhanced_sommerfeld_coefficient_mJ_per_K2_per_mol_of_atoms": 1.06, "density_g_per_cm3": 5.3, "volume_Å3_per_atom": 15.51, "magnetic_order": "antiferromagnetic", "kind_of_order_is_decided_in_this_method": true, "net_moment_μB_per_formula_unit": 0.0, "dimensions_of_bonding": 3, "is_polar": false, "nearest_neighbours_Å": {"Al–Al": 2.74, "Nb–V": 2.74}, "neighbours": {"Nb": "4 V at 2.74 Å and 8 Al at 2.83 Å [cuboctahedron]", "V": "4 Nb at 2.74 Å and 8 Al at 2.83 Å [cuboctahedron]", "Al": "4 Al at 2.74 Å, 4 Nb at 2.83 Å and 4 V at 2.83 Å [cuboctahedron]"}, "shortest_distances_of_other_pairs_Å": {"Nb–Nb": 3.87, "V–V": 3.87}, "lowest_mixture_of_other_formulas": [{"formula": "NbAl3", "space_group": "I4/mmm", "share_of_atoms": 0.5, "formation_energy_eV_per_atom": -0.481, "structure_is_from": "the Materials Project"}, {"formula": "NbV2Al", "space_group": "Fm-3m", "share_of_atoms": 0.5, "formation_energy_eV_per_atom": -0.335, "structure_is_by_analogy": true}], "energy_above_that_mixture_meV_per_atom": 99}, "structure": {"cell": {"a": 3.87, "c": 8.285}, "sites": [["Nb", "2a", 0, 0, 0], ["V", "2b", 0, 0, 0.5], ["Al", "4d", 0, 0.5, 0.25]], "relaxed_in": "r²SCAN", "before_relaxation": {"source": "a calculated one from the Alexandria database", "space_group": "I4/mmm", "cell": {"a": 3.884, "c": 8.283}, "sites": [["Nb", "2a", 0, 0, 0], ["V", "2b", 0, 0, 0.5], ["Al", "4d", 0, 0.5, 0.25]]}}, "notes_on_the_results": {"notes": ["Only some starts reach its moments, and DFT often gives such a metal moments that the real one lacks, so this one's may not be real."]}, "run_times": {"relaxation_and_ground_state": ["The learned potential PET-OMat, first guess at the structure, which DFT may not use (4 atoms): 10 s on 4 vCPUs (AMD EPYC).", "r²SCAN single point, 9 runs: from 6 s (4 atoms, 600 k-points, light settings) to 31 s (8 atoms, 300 k-points, spin-polarised, light settings) on 4 vCPUs (Intel Xeon), summing to 2.1 min.", "r²SCAN single point (8 atoms, 1,728 k-points, spin-polarised): 15 s on 16 vCPUs (AMD EPYC).", "r²SCAN relaxation, 4 runs (4 atoms, 600 k-points, spin-polarised): from 22 s to 32 s (both of those: 4 steps) on 4 vCPUs (Intel Xeon), summing to 1.9 min.", "r²SCAN relaxation, 2 runs (4 steps): 9 s (8 atoms, 300 k-points, spin-polarised) and 11 s (4 atoms, 3,456 k-points) on 16 vCPUs.", "r²SCAN single point with band energies (8 atoms, 1,728 k-points, bands at 302 k-points, spin-polarised): 21 s on 16 vCPUs (Intel Xeon).", "Together these used 32 vCPU-minutes."]}}